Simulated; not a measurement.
{"formula": "La2PdPt3As4", "space_group": "P-4m2", "property": "optical response and colour of a metal", "method": {"name": "r²SCAN", "program": "dft", "known_error": "In our tests on 21 metals, its reflectance near 633 nm missed the measured one by 4 percentage points in the median, but by 19 to 28 in copper, TiN and AuAl₂, and in an earlier test by 38 in VN."}, "notes": ["The spectrum is that of independent particles, without local fields or spin–orbit coupling. The free electrons' damping isn't calculated, but taken as 0.1 eV. The transitions between bands are smeared by 0.1 eV, and their lifetimes, which would smooth peaks and dips, are left out.", "A reflectance is a flat surface's at normal incidence, and the colour is that of its mirror reflection in daylight. They and ε are means over polarisations. The film is free-standing and has that mean ε, and the sunlight is AM1.5G. The sphere is far smaller than the wavelength, and a value for a range is a mean over photon energy.", "r²SCAN misplaces the f levels of La, so the transitions from or to them are unreliable.", "The lowest plasmon is taken as the first energy at which ε₁ rises through zero with an ε₂ under 2, or under 5 if that zero is sharp. The strongest peak of energy loss can lie far higher. Over 8 eV ε₁ often grazes zero, so the plasmon can be many eV wide, and another zero could have counted. Its energy hasn't been tested against measurement."], "values": {"unscreened_plasma_energy_of_free_electrons_eV": 3.84, "least_unscreened_plasma_energy_over_polarisations_eV": 2.7, "polarisation_of_plasmon_and_onset": "across c", "lowest_plasmon_eV": 13.43, "interband_onset_eV": null, "reflectance_percent": {"450 nm": 46, "550 nm": 44, "633 nm": 43, "650 nm": 43}, "permittivity_at_633_nm": {"ε1": 4.2, "ε2": 13}, "interband_ε2": {"0.5 eV": 38, "0.75 eV": 42, "1 eV": 37, "1.25 eV": 21, "1.5 eV": 13, "2 eV": 14, "3 eV": 12, "5 eV": 8.5}, "colour_CIELAB": {"L*": 73, "a*": -1, "b*": -1, "C*": 2}, "sunlight_absorbed_by_an_opaque_piece_percent": 47, "daylight_through_a_10_nm_film_percent": 30, "width_of_hyperbolic_range_eV": 0.0, "absorption_of_a_small_sphere_in_water_um2_per_um3": {"400 to 700 nm": 16, "700 to 1350 nm": 7.6}, "mean_interband_ε2_from_800_to_2500_nm": 30}, "structure": {"cell": {"a": 4.489, "c": 9.818}, "sites": [["La", "2g", 0, 0.5, 0.2485], ["Pd", "1a", 0, 0, 0], ["Pt", "1b", 0.5, 0.5, 0], ["Pt", "2g", 0, 0.5, 0.6159], ["As", "1c", 0.5, 0.5, 0.5], ["As", "1d", 0, 0, 0.5], ["As", "2g", 0, 0.5, 0.8694]], "relaxed_in": "r²SCAN", "starting_structure": "a calculated one from the Alexandria database"}, "ground_state": {"method": "r²SCAN", "program": "dft", "energy_above_hull_meV_per_atom": 39, "magnetic_order": "none"}, "notes_on_the_results": {"notes": ["The free electrons' plasma energy is 3.84 eV (4.3 across c and 2.7 along c). The plasmon is given for light polarised across c, where the crystal conducts best. That polarisation's ε₁ first rises through zero at 1.57 eV, but with an ε₂ of 15 that is too damped to count as a plasmon. The lowest zero that is sharp, or has little loss, is the plasmon at 13.43 eV.", "For light polarised across c, the ε₂ of the transitions between bands is already over 1 at 0.3 eV, the lowest energy that is looked at, so no onset is given. A clear window, in which it stays under 1 just above the plasmon, is looked for only where the plasmon lies under 5 eV.", "The absorption of a small sphere of it in water has no strong, clear peak between 0.5 and 5 eV, but rises to 49 μm² per μm³ by 5 eV. The sphere's plasmon needs ε₁ near −3.5 and a small ε₂.", "From 0.47 eV to 1.03 eV, ε₁ is negative for one polarisation and positive for another, and that is the widest of several such stretches. But to count as hyperbolic it has to be larger in size than ε₂ in both, and no such range is 0.05 eV wide. Within that stretch it comes nearest at 0.56 eV, where ε is −29 + 55i across c and 16 + 29i along c."]}, "run_times": {"this_property": ["r²SCAN single point with independent-particle optics (10 atoms, 294 k-points, 147-point k-mesh for the optics, 180 bands, k·p interpolation between the k-points): 2.2 min on 4 vCPUs (AMD EPYC)."]}}